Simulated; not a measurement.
{"formula": "CrCo2", "space_group": "Cmcm", "property": "plasma frequency and Fermi velocity", "method": {"name": "r²SCAN", "program": "The DFT code and BoltzTraP2 26.3.1", "known_error": "In our tests on 28 metals, its plasma frequencies missed the measured ones by 13% in the median and were mostly too high, most of all in the magnets Fe and FeSn, at 1.7 and 2.6 times the measured."}, "notes": ["BoltzTraP2 interpolated the bands from 1122 irreducible k-points. The sums over the Fermi surface are at 300 K, without spin–orbit coupling, averaged over magnetic domains. The plasma frequency is Drude's, unscreened. All electrons are taken to have one mean free path λ, which isn't calculated. Correlations that make electrons heavier are left out.", "These are the figures of the magnetic order that is given, and can change much with that order.", "The remaining notes are on the crystal's structure and ground state.", "r²SCAN puts the magnetic metals Cr, Fe and Co too low in energy beside many of their compounds, so one that has been made can seem unstable, most of all where that element is among its competing phases.", "r²SCAN can give a metal moments that are too large, or that the real one lacks, and can choose the wrong order."], "caution": "The crystal's structure or ground state is in some doubt; see the notes after the results.", "structure": {"cell": {"a": 2.562, "b": 12.79, "c": 4.053}, "sites": [["Cr", "4c", 0, 0.1065, 0.25], ["Co", "4c", 0, 0.4419, 0.25], ["Co", "4c", 0, 0.7755, 0.25]], "relaxed_in": "r²SCAN", "starting_structure": "a calculated one from the Alexandria database"}, "values": {"plasma_frequency_eV": 2.1, "rms_fermi_velocity_1e5_m_per_s": 1.69, "resistivity_times_mean_free_path_1e-16_ohm_m2": 21.4, "lowest_plasma_frequency_eV": 1.82, "highest_plasma_frequency_eV": 2.41, "resistivity_times_mean_free_path_along_best_axis_1e-16_ohm_m2": 17.2, "resistivity_times_mean_free_path_along_worst_axis_1e-16_ohm_m2": 27.9}, "ground_state": {"method": "r²SCAN", "program": "dft", "energy_above_hull_meV_per_atom": 242, "magnetic_order": "antiferromagnetic"}, "notes_on_the_results": {"notes": ["The plasma frequency is 2.41 eV along a, 2.01 along c and 1.82 along b, with a root mean square of 2.10. On their own k-mesh, these sums have 0.65 states per eV and atom at the Fermi level.", "The resistivity times λ is 17.2 × 10⁻¹⁶ Ω m² along a, 21.6 along c and 27.9 along b, with a harmonic mean of 21.4.", "The remaining notes are on the crystal's structure and ground state.", "Learned potentials relaxed some other structures of this formula and put them higher, and DFT didn't calculate them, so one may still be lower.", "In its magnetic order, a distortion strains the crystal by up to 0.3% and shifts atoms by up to 0.07 Å, which is averaged out in the structure that is given."]}, "run_times": {"this_property": ["r²SCAN single point with band energies, 7 runs (12 atoms, 640 k-points, spin-polarised): from 30 s (bands at 162 k-points) to 52 s (bands at 320 k-points) on 16 vCPUs (AMD EPYC), summing to 4.5 min.", "BoltzTraP2, band interpolation and Boltzmann transport, 3 runs (12 atoms, 18 bands): from 9 s (162 irreducible k-points) to 13 s (1,122 irreducible k-points) on 4 vCPUs (AMD EPYC), summing to 33 s.", "Together these used 75 vCPU-minutes."]}}